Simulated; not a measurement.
{"formula": "TiMo2Ga2", "space_group": "P4/mbm", "property": "plasma frequency and Fermi velocity", "method": {"name": "r²SCAN", "program": "The DFT code and BoltzTraP2 26.3.1", "known_error": "In our tests on 28 metals, its plasma frequencies missed the measured ones by 13% in the median and were mostly too high, most of all in the magnets Fe and FeSn, at 1.7 and 2.6 times the measured."}, "notes": ["BoltzTraP2 interpolated the bands from 2224 irreducible k-points. The sums over the Fermi surface are at 300 K, without spin–orbit coupling. The plasma frequency is Drude's, unscreened. All electrons are taken to have one mean free path λ, which isn't calculated. Correlations that make electrons heavier are left out."], "structure": {"cell": {"a": 6.69, "c": 3.422}, "sites": [["Ti", "2a", 0, 0, 0], ["Mo", "4h", 0.1736, 0.6736, 0.5], ["Ga", "4g", 0.3718, 0.8718, 0]], "relaxed_in": "r²SCAN", "starting_structure": "a calculated one from the Alexandria database"}, "values": {"plasma_frequency_eV": 2.0, "rms_fermi_velocity_1e5_m_per_s": 2.45, "resistivity_times_mean_free_path_1e-16_ohm_m2": 33.4, "lowest_plasma_frequency_eV": 1.89, "highest_plasma_frequency_eV": 2.19, "resistivity_times_mean_free_path_along_best_axis_1e-16_ohm_m2": 24.3, "resistivity_times_mean_free_path_along_worst_axis_1e-16_ohm_m2": 41.1}, "ground_state": {"method": "r²SCAN", "program": "dft", "energy_above_hull_meV_per_atom": 75, "magnetic_order": "none"}, "notes_on_the_results": {"notes": ["The plasma frequency is 1.89 eV in the ab plane and 2.19 along c, with a root mean square of 2.00. On their own k-mesh, these sums have 0.39 states per eV and atom at the Fermi level.", "The resistivity times λ is 41.1 × 10⁻¹⁶ Ω m² in the ab plane and 24.3 along c, with a harmonic mean of 33.4."]}, "run_times": {"this_property": ["r²SCAN single point with band energies (10 atoms, 300 k-points, bands at 60 k-points): 21 s on 4 vCPUs (Intel Xeon).", "r²SCAN single point with band energies, 9 runs (10 atoms, 300 k-points): from 7 s (bands at 140 k-points) to 34 s (bands at 1,112 k-points) on 16 vCPUs, summing to 3.0 min.", "BoltzTraP2, band interpolation and Boltzmann transport, 5 runs (10 atoms, 8 bands): from 3 s (140 irreducible k-points) to 41 s (2,224 irreducible k-points) on 4 vCPUs (Intel Xeon), summing to 62 s.", "Together these used 54 vCPU-minutes."]}}